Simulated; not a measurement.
{"formula": "VSe2", "space_group": "P-3m1", "property": "relaxed structure and ground state", "method": {"name": "vdW-DF-cx", "program": "VASP 6.6.1", "in_general": "The crystal is relaxed with density functional theory in VASP, a plane-wave PAW code, using vdW-DF-cx, a nonlocal van der Waals functional, with spin. DFT starts from a learned potential's guess (PET-MAD or PET-OMat) where that lies near the starting structure, and from the starting structure too where the guess goes far. A few collinear magnetic orders are tried wherever a moment survives, and the relaxation keeps the starting symmetry unless such an order lowers it. All this is at 0 K, for perfectly ordered crystals, without zero-point energy, spin–orbit coupling or a Hubbard U. VASP gives the energies, forces and stresses, and our own optimiser moves the atoms and the cell, with the stress corrected for the finite cutoff.", "caveats": ["This functional's exchange is a GGA's, which makes a magnetic insulator's gap far too narrow, or closes it. In our test rev-vdW-DF2 gave NiCl₂ 1.0 eV, where HSE06 gave 4.2.", "The ground state's runs didn't search the filling of the open d or f shell, so a state of lower energy, perhaps with a gap, may have been missed."]}, "notes": ["This functional's exchange is a GGA's, which makes a magnetic insulator's gap far too narrow, or closes it. In our test rev-vdW-DF2 gave NiCl₂ 1.0 eV, where HSE06 gave 4.2."], "structure": {"cell": {"a": 3.301, "c": 6.093}, "sites": [["V", "1a", 0, 0, 0], ["Se", "2d", "1/3", "2/3", 0.2582]], "relaxed_in": "vdW-DF-cx", "starting_structure": "a calculated one from the Materials Project", "before_relaxation": {"space_group": "P-3m1", "cell": {"a": 3.426, "c": 6.35}, "sites": [["V", "1a", 0, 0, 0], ["Se", "2d", "1/3", "2/3", 0.2413]]}}, "values": {"volume_Å3_per_atom": 19.16, "density_g_per_cm3": 6.03, "formation_energy_eV_per_atom": -0.724, "band_gap_eV": 0.0, "magnetic_order": "antiferromagnetic", "net_spin_moment_μB_per_formula_unit": 0.0, "largest_atomic_spin_moment_μB": 0.34}, "notes_on_the_results": {"notes": ["Relaxed VSe₂: space group P-3m1, 3 atoms in the primitive cell, 19.16 Å³ per atom, 6.03 g/cm³", "Neighbours: V has 6 Se at 2.47 Å and 6 V at 3.30 Å [VSe₆ octahedron, angles 84 to 96°]. Se has 3 V at 2.47 Å.", "The strongest bonds, judged by their lengths, form layers, and the shortest contact between those is Se–Se at 3.51 Å.", "DFT ends in this structure both from the starting structure and from a learned potential's guess.", "Formation energy: −0.724 eV per atom, from bcc V (space group Im-3m) and trigonal Se (space group P3_121).", "Magnetism: undecided, since the lowest states are too close to rank with confidence. The results here are for one of them, which is antiferromagnetic, with no net moment. Spins are parallel out to 5.72 Å, and opposed in all of the V–V pairs at 6.09 Å and in none at 6.60 Å. The spins form alternating (001) layers, 6.1 Å apart. The moments within atomic spheres, whose radii are about 0.4 of each atom's shortest bond and so grow with it, are V ±0.34 μB. DFT often gives a metal weak moments that the real one lacks, so these may not be real.", "This is the lowest state found from five collinear starts. On the structure relaxed from parallel spins, rougher runs with fewer k-points give the states these energies in meV per V, by the share of V–V pairs that are opposed: this order (all at 6.08 Å), −4.0; parallel, −1.9; no moments, 0. With each relaxed and with the full k-points, this state lies 3.8 meV per V below the state without moments.", "Band gap (vdW-DF-cx): none, so it is a metal. The density of states at the Fermi level, averaged over about 0.1 eV, is 0.64 per eV per atom."]}, "run_times": {"this_calculation": ["VASP, vdW-DF-cx single point, 20 runs (light settings): from 14 s (3 atoms, 450 k-points) to 5.4 min (12 atoms, 144 k-points, spin-polarised) on 16 vCPUs, summing to 31 min.", "The learned potential PET-OMat, finite-difference Hessian to precondition DFT's relaxation, 14 runs: from 8 s (3 atoms) to 11 s (6 atoms) on 4 vCPUs (Intel Xeon), summing to 2.1 min.", "VASP, vdW-DF-cx relaxation, 15 runs: from 47 s (3 atoms, 405 k-points, 3 steps) to 17 min (3 atoms, 2,560 k-points, spin-polarised, 7 steps) on 16 vCPUs, summing to 99 min.", "VASP, vdW-DF-cx single point with band energies (6 atoms, 1,280 k-points, bands at 146 k-points, spin-polarised): 3.6 min on 16 vCPUs (AMD EPYC).", "Together these used 36 vCPU-hours."]}}